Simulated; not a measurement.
{"formula": "Ba2Sn3O8", "space_group": "C2/m", "property": "point defect", "of": {"defect": "O vacancy", "site": ["O", "8j", 0.0929, 0.2169, 0.8853]}, "method": {"name": "HSE06 supercell at one k-point, with the atoms held where r²SCAN left them after a search in PBEsol, and corrected for its size", "program": "VASP 6.6.1, with our DFT code for the band gap and the permittivities, and pydefect 0.10.1 for the correction", "known_error": "Seven anion vacancies' levels were 0.5 eV from measured ones on average."}, "notes": ["VASP then ran HSE06 on three of the defect's structures and on the perfect cell, with the atoms held. Those are the states that were stable in r²SCAN or might become so, and the hybrid hasn't tested any other charge. The valence-band top is the perfect cell's highest level, moved by r²SCAN's step from its k-point to the true top, and the gap of 3.9 eV is HSE06's by our DFT code. These values leave out spin–orbit coupling, which hardly changes the ground state's gap.", "The remaining notes are on the crystal's structure and ground state.", "The gap in r²SCAN is typically 20 to 30% too narrow, by our tests."], "caution": "Some of these results are doubtful; see the notes after them.", "values": {"host_band_gap_eV": 3.87, "stable_charges": [2, 0], "further_charges_may_be_stable": true, "transition_levels": [{"charges": "+2/0", "above_valence_band_eV": 2.41, "below_conduction_band_eV": 1.45}]}, "structure": {"cell": {"a": 12.628, "b": 6.49, "c": 5.475, "beta": 110.01}, "sites": [["Ba", "4i", 0.2822, 0, 0.832], ["Sn", "2a", 0, 0, 0], ["Sn", "4h", 0, 0.2594, 0.5], ["O", "4i", 0.0914, 0, 0.4031], ["O", "4i", 0.3966, 0, 0.5215], ["O", "8j", 0.0929, 0.2169, 0.8853]], "relaxed_in": "r²SCAN", "starting_structure": "a calculated one, made by putting other elements into a structure from the Materials Project or the Crystallography Open Database and relaxing it with the learned potential PET-OMat"}, "ground_state": {"method": "r²SCAN", "program": "our DFT code", "energy_above_hull_meV_per_atom": 46, "magnetic_order": "none"}, "notes_on_the_results": {"notes": ["Charges from +2 to 0 were calculated, in a supercell of 65 atoms whose images lie 10.2 Å apart. There, at one mean-value k-point, away from Γ, VASP relaxed eight defect structures with PBEsol, and then, with r²SCAN, the best at each charge that the defect held. A relaxation stops, often at its first step in the second functional, once it is predicted to gain under 4 meV more in the first or 8 meV in the second, and that gain is counted. One that runs out of steps may have up to 50 meV left. The size correction (after Kumagai and Oba) uses a static permittivity of 9.3 to 10.4 by axis. Of three sites it is on the one that is lowest at a charge of +2, by 0.14 and 0.51 eV in PBEsol. Its other charges were started only there, and on another site its levels may differ.", "As the Fermi level rises through the gap, the defect's charge goes from +2 to 0. (+2/0) lies 2.41 eV above the valence-band top and 1.45 eV below the conduction-band bottom. It takes more than one electron at once, but there the charge +1 lies 0.07 eV higher, so near that a negative U isn't shown. No negative state was found to be stable in the gap.", "Counting from the valence-band top, the study from r²SCAN's energies, in the same gap, has (+2/0) at 2.35 eV.", "At a charge of +2, its 2 nearest Sn (at first 2.06 Å away) move about 0.25 Å outwards. At a charge of 0, its 2 nearest Sn (at first 2.06 Å away) move by up to 0.1 Å outwards and 0.2 Å inwards.", "No run was made at a negative charge, since the search stops where PBEsol shows no level of the defect's own for more electrons, so such a state isn't ruled out.", "HSE06 often makes so wide a gap too narrow, by a few tenths of an eV or, in the widest, by over 2 eV, so levels may lie further from one edge or both than is given, and one just inside the true gap may be missed."]}, "run_times": {"this_property": ["Our DFT code, r²SCAN single point (13 atoms, 48 k-points): 6 s on 4 vCPUs (AMD EPYC 9R45).", "Our DFT code, HSE06 single point with band energies (13 atoms, 48 k-points, bands at 3 k-points): 82 s on 16 vCPUs (AMD EPYC).", "Our DFT code, r²SCAN single point with band energies (13 atoms, 100 k-points, bands at 4 k-points): 16 s on 4 vCPUs (AMD EPYC).", "Our DFT code, r²SCAN DFPT Γ-point phonons, permittivity and Born charges with their ground state (13 atoms, 48 k-points, further k-points of its own for the field's response): 29 s on 16 vCPUs (AMD EPYC).", "pydefect, finite-size charge corrections, 10 runs: 2 to 3 s each on 4 vCPUs (AMD EPYC), summing to 21 s.", "Its runs, timed or not, include those on the perfect crystal, and the semilocal search for the defect's structures."]}}